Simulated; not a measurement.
{"formula": "SrTiO3", "space_group": "Pm-3m", "property": "point defect", "of": {"defect": "Fe on Sr's site"}, "method": {"name": "HSE06 supercell at one k-point, with the atoms relaxed from where r²SCAN left them after a search in PBEsol, and corrected for its size, with r²SCAN's changes of energy in a larger supercell of 130 atoms", "program": "VASP 6.6.1, with our DFT code for the band gap and the permittivities, and pydefect 0.10.1 for the correction", "known_error": "Twelve levels of V to Ni in five semiconductors, none an oxide or halide, lay 0.2 eV too near the valence band on average and up to 0.75; those tests had no larger supercell and no relaxation in the hybrid. This method failed a later check on 3d metals on a host atom's site, though it would have passed without the cases in Ge. It missed 10 of 29 measured levels, and we allowed at most a fifth. With each missed one put at a band edge, it was off by 22% of the gap on average, and a guess of mid-gap by 22%. That leaves out 16 more, which it hadn't settled or hadn't been run for. Of the 14 in hosts other than Ge it missed 1, and was off by 9%, against that guess's 22%."}, "notes": ["Charges from +2 to −2 were calculated, in a supercell of 60 atoms whose images lie 9.6 Å apart. There, at one mean-value k-point, away from Γ, VASP relaxed 30 defect structures with PBEsol, and then, with r²SCAN, the best at each charge that the defect held. A relaxation stops, often at its first step in the second functional, once it is predicted to gain under 4 meV more in the first or 8 meV in the second, and that gain is counted. One that runs out of steps may have up to 50 meV left. The size correction (after Kumagai and Oba) uses a static permittivity taken as over 200. In our DFT code's perturbation theory with r²SCAN a polar vibration is imaginary, at 87i cm⁻¹, so the crystal has no static permittivity of its own, and that vibration is taken as real and very soft.", "Where Fe has a partly filled d or f shell, its levels are less sure, since its starting structures and spins come from semilocal functionals, and a hybrid too can misplace such a shell.", "An electron that might trap itself beside it wasn't sought. Only the nearest neighbours are listed, so longer bonds may be left out.", "In such a compound of Ti, HSE06's gap may be too wide as well as too narrow, and the levels' depths err with it.", "The remaining notes are on the crystal's structure and ground state.", "The gap in r²SCAN is typically 20 to 30% too narrow, by our tests."], "caution": "Some of these results are doubtful; see the notes after them.", "values": {"host_band_gap_eV": 3.34, "stable_charges": [2, 1, 0], "further_charges_may_be_stable": true, "transition_levels": [{"charges": "+2/+1", "above_valence_band_eV": 0.64, "below_conduction_band_eV": 2.7}, {"charges": "+1/0", "above_valence_band_eV": 1.98, "below_conduction_band_eV": 1.35}], "capture_of_a_carrier": {"charge_before": 0, "captures": "hole", "zero_phonon_line_eV": 1.98, "relaxation_energy_eV": 1.13, "mean_phonon_energy_meV": 60, "huang_rhys_factor": null, "classical_barrier_to_nonradiative_capture_eV": 0.16, "emission_peak_if_radiative_eV": 0.85, "emission_width_at_300_K_eV": 0.68}}, "structure": {"cell": {"a": 3.907}, "sites": [["Sr", "1a", 0, 0, 0], ["Ti", "1b", 0.5, 0.5, 0.5], ["O", "3c", 0, 0.5, 0.5]], "relaxed_in": "r²SCAN", "starting_structure": "a measured one from the Crystallography Open Database"}, "ground_state": {"method": "r²SCAN", "program": "our DFT code", "energy_above_hull_meV_per_atom": 0, "magnetic_order": "none"}, "notes_on_the_results": {"notes": ["The perfect crystal gains by a distortion that a defect or a carrier set off in another calculation, so it is probably unstable at 0 K, and these numbers are for the undistorted form.", "VASP then relaxed the perfect cell and six of the defect's structures in HSE06, on the same lattice. The perfect cell's atoms hardly moved. The valence-band top is the perfect cell's highest level, moved by r²SCAN's step from its k-point to the true top, and the gap of 3.3 eV is HSE06's by our DFT code.", "With r²SCAN, VASP also relaxed the states that are stable or nearly so in a larger supercell, of 130 atoms whose images lie 12.4 Å apart, and corrected them likewise. That changed their energies by −0.18 eV at +2, −0.12 eV at +1, −0.11 eV at 0 and −0.13 eV at −1. HSE06 wasn't run in that cell, and its energies at those charges are given the same changes.", "As the Fermi level rises through the gap, the defect's charge goes from +2 to +1, then 0. (+2/+1) lies 0.64 eV above the valence-band top and 2.70 eV below the conduction-band bottom. (+1/0) lies 1.98 eV above the valence-band top and 1.35 eV below the conduction-band bottom. No negative state was found to be stable in the gap (though the crossing (0/−1) lies only 0.17 eV inside the conduction band).", "Counting from the valence-band top, the study from r²SCAN's energies, in the same gap, has (+2/+1) at 1.22 eV; (+1/0) at 2.27 eV; (0/−1) at 3.15 eV.", "At a charge of 0, with four unpaired electrons and 94% of the atoms' spin on one Fe, it has 5 O at 2.10 to 2.19 Å, where Sr had 12 O at 2.76 Å (of which 7 O are now 3.08 to 3.57 Å away), and lies 0.9 Å off the site. At a charge of +1, with five unpaired electrons and 86% of the atoms' spin on one Fe, it has 5 O at 1.94 to 2.05 Å, where Sr had 12 O at 2.76 Å (of which 7 O are now 3.17 to 3.76 Å away), and lies 1.0 Å off the site. At a charge of +2, with four unpaired electrons and 91% of the atoms' spin on one Fe, it has 5 O at 1.88 to 1.97 Å, where Sr had 12 O at 2.76 Å (of which 7 O are now 3.25 to 3.81 Å away), and lies 1.1 Å off the site.", "At a charge of −2 the run of a structure that isn't among the stable ones in r²SCAN didn't finish soundly, and is left out.", "The defect's own relaxation in HSE06 gained 0.04 eV at +2, 0.06 eV at +1, 0.08 eV at 0 and 0.13 eV at −1.", "At a charge of 0 the defect can capture a hole from the valence-band top, which frees 1.98 eV. The atoms then move, by 11.3 amu^½ Å in mass-weighted distance, and give 1.13 eV to phonons, so the emission peaks at 0.85 eV. Of that relaxation, 0.36 eV is the correction for the cell's size, mostly for the ions' polarisation beyond it. The motion and its forces are only those within the cell. By the forces that set off that motion, the phonons' mean energy is 60 meV, and so the Huang–Rhys factor is 19. That makes the band 0.61 eV wide at half its height in the cold, and 0.68 eV at 300 K. The two states' parabolas cross 0.16 eV up, which is the classical barrier to capture without light. Any error in HSE06's gap passes into these energies. Stiff modes rule the phonons' mean energy, and far softer ones the atoms' motion, so that Huang–Rhys factor can't be trusted. This isn't the light of a transition within Fe's own d or f shells, which wasn't calculated. In our one test, HSE06 put the emission of C in GaN 0.6 eV too low.", "These further numbers aren't settled. A state at a charge of −2 isn't counted, since a carrier is held only weakly or loosely, and a distortion that wasn't calculated might trap it. If it is counted, then by HSE06's own states, at +2, +1, 0, −1 and −2, the uncounted state at a charge of −2 misses being stable by 0.47 eV. The energy of so spread an electron depends on the cell. At its one k-point, the perfect crystal's lowest empty level lies 0.37 eV above the conduction-band bottom, and the electron gains up to 0.18 eV by exchange with itself.", "The functionals r²SCAN, HSE06 and DD-RSH-CAM agree that this defect can turn positive (a donor level), but not on whether it can also turn negative (an acceptor level): in r²SCAN and DD-RSH-CAM it is stable at a charge of +2, +1, 0 and −1; in HSE06 at +2, +1 and 0. A level counts here however deep it is, and needn't dope the crystal. Further charges may be stable in HSE06 and DD-RSH-CAM. Of the levels that can be compared, (+2/+1) differs most: r²SCAN, HSE06 and DD-RSH-CAM put it 37%, 19% and 17% of the way up their gaps, and differ by 20% of the gap. These results aren't independent: each hybrid starts from r²SCAN's structures and spins and tries no other charge, and r²SCAN takes HSE06's band edges.", "Across a series of dopants on Sr's site in this crystal, r²SCAN, HSE06 and DD-RSH-CAM mostly agree on the trend of the levels that all three give as values. Among 10 dopants, 25 pairs of those levels have the same charges and lie at least 5% of the gap apart in some functional, and all three put 23 of these pairs in the same order. That leaves out any level that one of them doesn't settle, on which they may agree less. On whether a dopant can turn positive, negative, both or neither anywhere in the gap, they agree for 6 of the 7 whose stable charges all three give."]}, "run_times": {"this_property": ["Our DFT code, r²SCAN single point (5 atoms, 128 k-points): 6 s on 4 vCPUs (Intel Xeon Platinum 8259CL).", "Our DFT code, HSE06 single point (5 atoms, 128 k-points): 5 s on 16 vCPUs (AMD EPYC).", "Our DFT code, r²SCAN single point with band energies (5 atoms, 500 k-points, bands at 4 k-points): 4 s on 4 vCPUs (AMD EPYC).", "Our DFT code, r²SCAN DFPT Γ-point phonons, permittivity and Born charges with their ground state (5 atoms, 256 k-points, further k-points of its own for the field's response): 16 s on 4 vCPUs (Intel Xeon 6975P-C).", "pydefect, finite-size charge corrections, 39 runs: 2 to 4 s each on 4 vCPUs, summing to 91 s.", "Its runs, timed or not, include those on the perfect crystal, and the semilocal search for the defect's structures."]}}